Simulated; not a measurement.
{"formula": "Cu6Ga", "space_group": "R-3", "property": "plasma frequency and Fermi velocity", "method": {"name": "r²SCAN", "program": "The DFT code and BoltzTraP2 26.3.1", "known_error": "In our tests on 28 metals, its plasma frequencies missed the measured ones by 13% in the median and were mostly too high, most of all in the magnets Fe and FeSn, at 1.7 and 2.6 times the measured."}, "notes": ["BoltzTraP2 interpolated the bands from 1246 irreducible k-points. The sums over the Fermi surface are at 300 K, without spin–orbit coupling. The plasma frequency is Drude's, unscreened. All electrons are taken to have one mean free path λ, which isn't calculated. Correlations that make electrons heavier are left out."], "values": {"plasma_frequency_eV": 8.0, "rms_fermi_velocity_1e5_m_per_s": 9.75, "resistivity_times_mean_free_path_1e-16_ohm_m2": 7.84, "lowest_plasma_frequency_eV": 7.95, "highest_plasma_frequency_eV": 8.08, "resistivity_times_mean_free_path_along_best_axis_1e-16_ohm_m2": 7.24, "resistivity_times_mean_free_path_along_worst_axis_1e-16_ohm_m2": 8.18}, "structure": {"cell": {"a": 10.717, "c": 2.518}, "sites": [["Cu", "18f", 0.0487, 0.2405, 0.6612], ["Ga", "3a", 0, 0, 0]], "relaxed_in": "r²SCAN", "starting_structure": "a calculated one from the Alexandria database"}, "ground_state": {"method": "r²SCAN", "program": "dft", "energy_above_hull_meV_per_atom": 64, "magnetic_order": "none"}, "notes_on_the_results": {"notes": ["The plasma frequency is 7.95 eV in the ab plane and 8.08 along c, with a root mean square of 8.00. On their own k-mesh, these sums have 0.31 states per eV and atom at the Fermi level.", "The resistivity times λ is 8.18 × 10⁻¹⁶ Ω m² in the ab plane and 7.24 along c, with a harmonic mean of 7.84."]}, "run_times": {"this_property": ["r²SCAN single point with band energies (7 atoms, 640 k-points, bands at 181 k-points): 59 s on 4 vCPUs (Intel Xeon).", "r²SCAN single point with band energies, 5 runs (7 atoms, 640 k-points): from 11 s (bands at 478 k-points) to 20 s (bands at 320 k-points) on 16 vCPUs, summing to 73 s.", "BoltzTraP2, band interpolation and Boltzmann transport, 3 runs (7 atoms, 5 bands): from 8 s (181 irreducible k-points) to 13 s (1,246 irreducible k-points) on 4 vCPUs (AMD EPYC), summing to 30 s.", "Together these used 25 vCPU-minutes."]}}